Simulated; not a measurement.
{"fragment": "Rh(CH2CHCH2)3", "formula": "RhC9H15", "face": "Rh(211)", "about": "Part of a network of reactions for the thermal atomic layer deposition of Rh on itself. The slab was cut from the crystal at rev-vdW-DF2's lattice (a = 3.811 Å), and is 8.4 Å thick, with its lowest 50% of atoms held. It has (111) terraces three atoms wide, between (100) steps. In rev-vdW-DF2's tests of this slab with Cl, CO and an adatom, a finer k-mesh than the energies' moved an energy of adsorption by up to 0.02 eV (1.3%), a wider cell (where the site was the same) by 0.006 eV (0.4%), and more held layers by 0.03 eV (1.7%), where the percentages are of those energies' mean size. The clean slab has no moment in rev-vdW-DF2, but r²SCAN+rVV10 has a magnetic state that is 2 meV an atom lower, which isn't used.", "method": "Plane-wave PAW DFT. rev-vdW-DF2 made the structures and vibrations, from starts that learned potentials proposed, and r²SCAN+rVV10, optB88-vdW and RPBE are single points on those structures. optB88-vdW is close kin to rev-vdW-DF2, so their agreement shows little, and RPBE has no dispersion, so it binds large fragments too weakly. A star marks what is adsorbed. Each fragment is alone in its cell on a clean face, where a film that grows is crowded and rough. Energies are electronic, with no zero-point energy unless they say so. The slab is Rh120, with its lowest 60 atoms held, in a cell of 1.78 nm² by 25 Å, with a dipole correction. Its k-mesh is 2×2 shifted for structures and 2×2 shifted for energies, which are extrapolated from a Gaussian smearing of 0.2 eV. Each energy had a search for lower electronic states. rev-vdW-DF2's also tested for a magnet, and the other methods have spin only where it found one. Free molecules and solids were relaxed in rev-vdW-DF2 too, in cells and meshes of their own, and each method has one cutoff for them and the slab. Atoms count as bonded within 1.22 times the sum of their covalent radii plus 0.1 Å, and hollows of different stacking aren't told apart. Wavenumbers are with the slab held still, so by the reduced mass the stretch of a bond to one of its atoms is too low, by up to about half where that atom is much the lighter.", "search": "The learned potential PET-MAD relaxed 112 starts, which were made by bringing the free molecule down onto the face, and as that could put its centre on the slab, 72 more that were docked. It then tried 96 changes to the lowest. Another learned potential relaxed 144 more starts. DFT relaxed 4 of the proposed structures.", "known_errors": ["Against 9 binding energies of H, O and small molecules on Ru, Rh and Ir, derived from measurements, the mean absolute error was 0.33 eV (29% of the mean size) in rev-vdW-DF2, 0.49 (43%) in r²SCAN+rVV10, 0.33 (29%) in optB88-vdW and 0.29 (25%) in RPBE. In rev-vdW-DF2, all of them were too strong. RPBE's error is mostly that of NH₃ and two alkanes, which it binds too weakly or not at all. In rev-vdW-DF2, 7 differences between them of over 0.2 eV (0.61 on average) were 25% off, and 100% had the right sign. So rev-vdW-DF2 missed our pass mark (0.2 eV and 25%, with differences under 50% off and 85% right in sign). Trends between faces are barely tested. No measured case had a halogen, a precursor or a large ligand, or was on Mo or a compound.", "In all 26 whole reactions that were checked against tabulated enthalpies (of metal halides, carbonyls and RuO₄), all four methods put the way from the gaseous precursor to the film too far uphill, by a mean 1.6 to 1.9 eV a molecule (47% to 57% of the mean size). Their spread doesn't show this error, and how it's shared among the steps is unknown.", "A random 75 early fragments were searched again, about three times as hard and from another seed. In rev-vdW-DF2 that found a state over 0.1 eV lower (3% of a mean formation energy) in 6 of them, by at most 0.8 eV. The larger ones among them had had about 50 to 65 starts on PET-MAD, where later ones have 112."], "first_starts_that_became_something_else_on_PET-MAD": {"Rh(CH2CHCH2)2* + CH2CHCH2*": 9, "Rh(CH2CHCH2)* + 2 CH2CHCH2*": 3, "Rh(CH2CHCH2)2(CH2CHCH)* + H*": 1}, "adsorption_energy_eV": {"reaction": "Rh(CH2CHCH2)3(g) → Rh(CH2CHCH2)3*", "rev-vdW-DF2": -4.3, "r²SCAN+rVV10": -4.99, "optB88-vdW": -4.16, "RPBE": -1.69, "range": "3.30 eV, 87% of their mean size (0.83 eV without RPBE)", "signs": "agree"}, "formation_energy_eV": {"reaction": "Rh(solid) + 9 CH4(g) → Rh(CH2CHCH2)3* + 10.5 H2(g)", "rev-vdW-DF2": 6.14, "r²SCAN+rVV10": 6.5, "optB88-vdW": 6.2, "RPBE": 9.81, "range": "3.67 eV, 51% of their mean size (0.36 eV without RPBE)", "signs": "agree"}, "desorption": {"about": "Whole, by detailed balance with an ideal gas, assuming that every collision sticks with no barrier, on 15 sites a nm². It may react sooner. The adsorbate's atoms vibrate harmonically on a rigid slab, with imaginary modes and those under 50 cm⁻¹ raised to that, which understates the entropy of what is loosely bound.", "°C": [200, 300, 400], "rev-vdW-DF2_zero_point_change_on_adsorbing_eV": -0.17, "free_energy_of_adsorption_at_10_Pa_eV": {"rev-vdW-DF2": [-3.02, -2.73, -2.45], "r²SCAN+rVV10": [-3.71, -3.43, -3.14], "optB88-vdW": [-2.89, -2.6, -2.31], "RPBE": [-0.42, -0.13, 0.16]}, "log10_rate_constant_per_s": {"rev-vdW-DF2": [-28.5, -20.4, -14.7], "r²SCAN+rVV10": [-35.8, -26.4, -19.9], "optB88-vdW": [-27.0, -19.2, -13.7], "RPBE": [-0.7, 2.6, 4.8], "range": [35.1, 29.0, 24.7], "range_without_RPBE": [8.8, 7.2, 6.2]}}, "in_rev-vdW-DF2": {"bonded": "Rh to 5 Rh; C to 1 Rh (×3); C to 2 Rh (×3); H to 1 Rh (×2)", "bonds_to_the_slab_Å": {"Rh1–Rh(s)": [2.63, 2.65, 2.72, 2.91, 2.93], "C5–Rh(s)": [2.26], "C7–Rh(s)": [2.16, 2.33], "H9–Rh(s)": [1.93], "C10–Rh(s)": [2.14, 2.36], "H12–Rh(s)": [1.96], "C13–Rh(s)": [2.24], "C21–Rh(s)": [2.32, 2.47], "C23–Rh(s)": [2.07]}, "own_bonds_Å": {"Rh1–C2": 2.14, "C2–C5": 1.45, "C5–C7": 1.43, "C7–H9": 1.14, "C10–C13": 1.44, "Rh1–C15": 2.23, "C13–C15": 1.48, "Rh1–C18": 2.1, "C18–C21": 1.49, "C21–C23": 1.45}, "bader_charge_e": -0.33, "bader_charges_e": {"Rh1": 0.29, "C2": -0.08, "C5": -0.06, "C7": -0.19, "C10": -0.18, "C13": -0.07, "C15": -0.12, "C18": -0.07, "C21": -0.12, "C23": -0.12}, "work_function_eV": {"clean": 5.14, "with_it": 4.45}, "d_band_centre_of_the_bonded_atoms_when_clean_eV": -1.69, "largest_move_of_a_slab_atom_Å": 0.17, "wavenumbers_cm-1": "42 75 89 115 130 135 139 144 167 183 194 210 258 284 290 326 360 385 393 401 440 488 498 565 625 646 676 688 707 723 808 837 861 865 903 910 934 957 965 981 1003 1008 1035 1038 1067 1122 1147 1157 1160 1167 1203 1299 1325 1330 1371 1381 1394 1403 1406 1447 2499 2517 2892 2898 2923 2961 2968 2975 3003 3013 3022 3037 3041 3042 3054", "poses_and_their_eV_above_it_on_the_structures_mesh": [["Rh to 5 Rh; C to 1 Rh (×3); C to 2 Rh (×3); H to 1 Rh (×2)", 0.0], ["Rh to 5 Rh; C to 1 Rh (×4); C to 2 Rh (×2); H to 1 Rh", 0.1]], "structure_Å": "Rh1 0.00 0.00 0.99; C2 -1.09 0.81 2.65; H3 -1.85 0.11 3.02; H4 -0.31 1.00 3.39; C5 -1.60 1.99 2.00; H6 -0.87 2.77 1.78; C7 -2.97 2.38 1.85; H8 -3.77 1.83 2.37; H9 -3.15 3.50 1.93; C10 4.27 1.04 1.82; H11 5.27 0.88 2.24; H12 3.96 2.13 1.95; C13 3.22 0.08 2.02; H14 3.50 -0.87 2.49; C15 1.81 0.49 2.20; H16 1.45 0.04 3.13; H17 1.71 1.58 2.22; C18 -0.01 -1.80 2.07; H19 0.88 -2.37 1.74; H20 0.11 -1.50 3.12; C21 -1.25 -2.62 1.93; H22 -2.17 -2.17 2.35; C23 -1.17 -4.05 2.07; H24 -2.00 -4.56 2.58; H25 -0.18 -4.49 2.26; Rh(s) -0.43 1.60 -1.40; Rh(s) 0.09 -1.07 -1.42; Rh(s) 1.93 0.71 -0.69; Rh(s) -2.54 1.17 0.11; Rh(s) -2.08 -1.51 0.07; Rh(s) -3.24 3.81 0.03; Rh(s) 3.84 2.51 0.03; Rh(s) 4.27 -0.18 0.06; Rh(s) -1.59 -4.16 0.04"}, "doubts": ["Some of these results are doubtful; see the notes after them."], "notes_on_the_results": {"doubts": ["In DFT 2 of its 4 starts didn't stay whole, and the lowest of those became Rh(CH2CHCH2)2* + CH2CHCH2*, so this minimum may be a high and short-lived one, whose energy is no guide to how strongly the face binds it."]}, "run_times": ["a search for a fragment's poses with the learned potential PET-MAD (145 atoms): 4,305 s on 16 vCPUs (Intel Xeon).", "relaxations with a learned potential, and not DFT (145 atoms): 48 s on one shared H100.", "rev-vdW-DF2 relaxation of a slab, 5 runs (120 to 145 atoms): 124 to 1,947 s each on 16 vCPUs (AMD EPYC, Intel Xeon).", "rev-vdW-DF2 single point on a slab, with a search for lower electronic states, 4 runs (120 to 145 atoms): 351 to 1,417 s each on 16 vCPUs (AMD EPYC, Intel Xeon).", "r²SCAN+rVV10 single point on a slab, with a search for lower electronic states, 2 runs (120 to 145 atoms): 295 to 453 s each on 16 vCPUs (AMD EPYC, Intel Xeon).", "optB88-vdW single point on a slab, with a search for lower electronic states, 2 runs (120 to 145 atoms): 85 to 194 s each on 16 vCPUs (AMD EPYC, Intel Xeon).", "RPBE single point on a slab, with a search for lower electronic states, 2 runs (120 to 145 atoms): 174 to 280 s each on 16 vCPUs (Intel Xeon).", "rev-vdW-DF2 force constants of an adsorbate by finite differences in the DFT code, 5 runs (145 atoms): 1,641 to 2,810 s each on 16 vCPUs (AMD EPYC, Intel Xeon)."]}